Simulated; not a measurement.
{"formula": "Be2Te7Cl6", "space_group": "Pnnm", "property": "point defect", "of": {"defect": "Cl vacancy", "site": ["Cl", "8h", 0.143, 0.1508, 0.1453]}, "method": {"name": "r²SCAN+rVV10 supercell at one k-point, searched from several starting structures in PBEsol, corrected for its size, and set against HSE06's band edges", "program": "VASP 6.6.1, with our DFT code for the band edges and the permittivity, and pydefect 0.10.1 for the correction", "known_error": "Seven anion vacancies' levels were 0.6 eV from measured ones on average; formation energies were 0.5 eV off for Schottky and Frenkel pairs, nearly all in halides, and a like calculation of neutral oxygen vacancies was 0.8 eV off."}, "notes": ["Charges from +3 to −1 were calculated, in a supercell of 60 atoms whose images lie 10.9 Å apart. There, at one mean-value k-point, away from Γ, VASP relaxed ten defect structures with PBEsol, and then, with r²SCAN+rVV10, the best at each charge that the defect held. A relaxation stops, often at its first step in the second functional, once it is predicted to gain under 4 meV more in the first or 8 meV in the second, and that gain is counted. One that runs out of steps may have up to 50 meV left. The size correction (after Kumagai and Oba) uses a static permittivity taken as 10.2 to 19.2 by axis. In our DFT code's perturbation theory with r²SCAN a polar vibration is too near zero in frequency to fix the permittivity, and that vibration is taken as real and very soft. Of two sites it is on the one that is lowest at a charge of +1, by 0.22 eV in PBEsol. Its other charges were started only there, and on another site its levels may differ.", "Only the nearest neighbours are listed, so longer bonds may be left out.", "The remaining notes are on the crystal's structure and ground state.", "The gap in r²SCAN+rVV10 is typically 20 to 30% too narrow, by our tests.", "With spin–orbit coupling a gap in r²SCAN+rVV10 is usually too narrow, so it needn't be nearer the real one than the gap without."], "caution": "Some of these results are doubtful; see the notes after them.", "values": {"host_band_gap_eV": 1.8, "stable_charges": [1, -1], "transition_levels": [{"charges": "+1/-1", "above_valence_band_eV": 0.96, "below_conduction_band_eV": 0.83}], "formation_energy_with_fermi_level_at_valence_band_top_eV": {"+1": 0.35, "-1": 2.27}, "formation_energy_with_fermi_level_in_mid_gap_eV": 1.25, "growth_for_these_energies": {"chemical_potentials_from_elements_at_0_K_eV": {"Cl": -1.07}, "in_equilibrium_with": ["elemental Te", "solid BeCl₂ from the Materials Project"]}}, "structure": {"cell": {"a": 5.427, "b": 9.772, "c": 16.58}, "sites": [["Be", "4e", 0, 0, 0.0803], ["Te", "2c", 0, 0.5, 0], ["Te", "4f", 0, 0.5, 0.2408], ["Te", "8h", 0.1689, 0.1105, 0.3699], ["Cl", "4g", 0.2437, 0.9136, 0], ["Cl", "8h", 0.143, 0.1508, 0.1453]], "relaxed_in": "r²SCAN+rVV10", "starting_structure": "a measured one from the Crystallography Open Database"}, "ground_state": {"method": "r²SCAN+rVV10", "program": "our DFT code", "energy_above_hull_meV_per_atom": 0, "magnetic_order": "none"}, "notes_on_the_results": {"notes": ["Aligned by the mean electrostatic potential, HSE06's valence-band top lies 0.28 eV below r²SCAN+rVV10's, and its conduction-band bottom 0.18 eV above r²SCAN+rVV10's, whose gap is 1.34 eV with the supercell's settings. These values leave out spin–orbit coupling, which narrows the ground state's gap by 0.16 eV. Unless it is said below, a deep level stays put while those edges move, so its depth changes by that edge's shift.", "The level (+1/−1) takes more than one electron at once (negative U), and there the charge 0 lies 0.23 eV higher with its electron self-trapped (and its self-interaction taken out).", "At a charge of +1, its nearest Be (at first 1.98 Å away) moves about 0.65 Å outwards. At a charge of −1, one Te atom nearby moves 1.1 Å towards the site, and then has 1 Be at 2.50 Å and 1 Te at 2.69 Å.", "By these energies the crystal can't form from Cl₂ at 1000 K and 1 bar (−1.20 eV for Cl), so the growth that needs the least of that gas is taken, whether or not it is the best.", "The following capture's numbers are only for information, and aren't settled, since one of its two states is never stable. At a charge of 0 the defect can capture a hole from the valence-band top, which frees 1.19 eV. The atoms then move, by 7.8 amu^½ Å in mass-weighted distance, and give 0.64 eV to phonons, so the emission peaks at 0.55 eV. Of that relaxation, 0.09 eV is the correction for the cell's size, mostly for the ions' polarisation beyond it. The motion and its forces are only those within the cell. By the forces that set off that motion, the phonons' mean energy is 13 meV, and so the Huang–Rhys factor is 49. That makes the band 0.22 eV wide at half its height in the cold, and 0.43 eV at 300 K. The two states' parabolas cross 0.12 eV up, which is the classical barrier to capture without light. Any error in HSE06's gap passes into these energies. This capture is at the level (+1/0), 1.19 eV above the valence-band top and 0.60 eV below the conduction-band bottom. That isn't among the levels above, since the state at a charge of 0 misses being stable by 0.23 eV where it comes nearest. In that state the electron traps itself. It is shared by two Te that were already bonded, and hold 34% and 27% of its orbital. Their bond lengthens from 2.75 to 3.17 Å. Another bond of 2.98 Å, between two Te, lengthens by 0.24 Å.", "With the Fermi level at the valence-band top, the formation energy is 1.54 eV at a charge of 0. By these runs that charge is never stable.", "The remaining notes are on the crystal's structure and ground state.", "The ground state's band edges weren't searched for again with spin–orbit coupling, so its gap with that may be too wide."]}, "run_times": {"this_property": ["Our DFT code, r²SCAN single point (30 atoms, 12 k-points): 20 s on 4 vCPUs (AMD EPYC).", "Our DFT code, r²SCAN single point (30 atoms, 48 k-points): 16 s on 16 vCPUs (AMD EPYC).", "Our DFT code, r²SCAN single point with band energies, 5 runs (30 atoms): from 13 s (12 k-points, bands at 15 k-points) to 25 s (12 k-points, bands at 28 k-points) on 16 vCPUs, summing to 1.8 min.", "Our DFT code, HSE06 single point with band energies (30 atoms, 8 k-points, bands at 3 k-points): 3.0 min on 32 vCPUs (Intel Xeon).", "Our DFT code, r²SCAN DFPT Γ-point phonons, permittivity and Born charges with their ground state (30 atoms, 24 k-points, further k-points of its own for the field's response): 2.6 min on 16 vCPUs (AMD EPYC).", "Our DFT code, r²SCAN DFPT Γ-point phonons with their ground state (30 atoms, 72 k-points): 9.0 min on 16 vCPUs (Intel Xeon).", "pydefect, finite-size charge corrections, 21 runs: 2 to 4 s each on 4 vCPUs, summing to 60 s.", "Its runs, timed or not, include those on the perfect crystal, and any on an element, but not those behind its hull of competing phases."]}}